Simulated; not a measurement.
{"formula": "K8P2S", "space_group": "Immm", "property": "relaxed structure and formation energy", "method": {"name": "r²SCAN+rVV10", "program": "dft"}, "notes": ["The hull is built from a list of measured and predicted phases of these elements, in the same method. Most of those were relaxed by a learned potential and then loosely by DFT, which in a few left the potential's cell as it was.", "A label such as K1 counts that element's sites, in the structure's order.", "The formation energy is relative to bcc K, black P (measured enthalpies usually start from red P or else from white P, which lies higher) and orthorhombic S₈.", "Our list of phases has no other structure of this formula, so none was compared."], "caution": "Some of these results are doubtful; see the notes after them.", "values": {"formation_energy_eV_per_atom": -0.588, "energy_above_hull_meV_per_atom": 21, "cohesive_energy_eV_per_atom": 2.18, "band_gap_eV": 1.01, "gap_is_direct": false, "least_direct_gap_eV": 1.06, "density_g_per_cm3": 1.96, "volume_Å3_per_atom": 31.28, "magnetic_order": "none", "dimensions_of_bonding": 3, "is_polar": false, "nearest_neighbours_Å": {"K–S": 3.15, "K–K": 3.23, "K–P": 3.32}, "neighbours": {"K1": "2 S at 3.42 Å, 2 P at 3.43 Å and 7 K (1 at 3.49, 4 at 3.67 and 2 at 3.78 Å) [KS₂P₂ tetrahedron, angles 106 to 119°]", "K2": "8 K (2 at 3.23, 4 at 3.45 and 2 at 3.78 Å) and 4 P (2 at 3.48 and 2 at 3.81 Å)", "K3": "1 S at 3.15 Å, 3 K (1 at 3.23 and 2 at 3.45 Å) and 3 P (2 at 3.32 and 1 at 3.50 Å) [KSP₃ tetrahedron, angles 101 to 118°]", "P": "12 K at 3.32 to 3.81 Å [PK₁₂ anticuboctahedron]", "S": "8 K (4 at 3.15 and 4 at 3.42 Å) [SK₈ cube]"}, "lowest_mixture_of_other_formulas": [{"formula": "K3P", "space_group": "P6_3/mmc", "share_of_atoms": 0.727, "formation_energy_eV_per_atom": -0.36, "structure_is_from": "the Materials Project"}, {"formula": "K2S", "space_group": "Fm-3m", "share_of_atoms": 0.273, "formation_energy_eV_per_atom": -1.27, "structure_is_from": "the Materials Project"}], "energy_above_that_mixture_meV_per_atom": 21}, "structure": {"cell": {"a": 5.459, "b": 7.61, "c": 16.566}, "sites": [["K", "4g", 0, 0.2705, 0], ["K", "4i", 0, 0, 0.1913], ["K", "8l", 0, 0.239, 0.3523], ["P", "4j", 0.5, 0, 0.3219], ["S", "2b", 0, 0.5, 0.5]], "relaxed_in": "r²SCAN+rVV10", "before_relaxation": {"source": "a guess, made by putting other elements into a known structure and scaling its cell", "space_group": "Immm", "cell": {"a": 5.438, "b": 7.875, "c": 16.593}, "sites": [["K", "4g", 0, 0.2816, 0], ["K", "4i", 0, 0, 0.1844], ["K", "8l", 0, 0.2326, 0.3482], ["P", "4j", 0.5, 0, 0.3205], ["S", "2b", 0, 0.5, 0.5]]}}, "notes_on_the_results": {"notes": ["DFT reaches this structure both by itself and after a learned potential has taken the relaxation's first steps. No distortion of lower symmetry was looked for, except any that an order of spins or orbitals brings, so the crystal may be unstable against one.", "No moments survive from a start with parallel spins.", "The band gap is indirect, from a point near k = (0.33, 0, 1) to Γ. The least direct gap lies at Γ. Here k is in the reciprocal axes of the conventional cell.", "At its size, the gap in r²SCAN+rVV10 is typically 20 to 40% too narrow, by our tests, and can be under half the real one."], "on_the_method": {"known_error": "On compounds with a large volume per atom in our tests, it missed measured formation enthalpies by 0.06 eV per atom and volumes by 1.7% on average. Its competing phases and elements may have used any of our builds. Put on one zero, their energies agreed within 0.13 meV per atom in nine of ten, but about one magnetic run in fifty ended in another state."}}, "run_times": {"relaxation_and_ground_state": ["The learned potential PET-MAD, first guess at the structure, which DFT may not use (11 atoms): 13 s on 4 vCPUs (AMD EPYC).", "r²SCAN+rVV10 single point, 3 runs (11 atoms): from 19 s (135 k-points) to 20 s (24 k-points, spin-polarised) on 4 vCPUs (Intel Xeon), summing to 59 s.", "r²SCAN+rVV10 relaxation (11 atoms, 48 k-points, 6 steps): 9 s on 16 vCPUs (Intel Xeon).", "r²SCAN+rVV10 relaxation (11 atoms, 24 k-points, 5 steps): 13 s on 4 vCPUs (Intel Xeon).", "r²SCAN+rVV10 single point with band energies (11 atoms, 24 k-points, bands at 48 k-points): 8 s on 16 vCPUs (Intel Xeon).", "r²SCAN+rVV10 single point with band energies (11 atoms, 24 k-points, bands at 24 k-points): 17 s on 4 vCPUs (Intel Xeon).", "Together these used 11 vCPU-minutes."]}}